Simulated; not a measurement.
{"material": "amorphous Zn₀.₈Al₀.₂O₁.₁ on GaSb", "family": "amorphous insulators on silicon, germanium and other cubic channels", "design": {"channel": "GaSb", "host": "Zn", "guest": "Al", "share": 0.2, "nitrogen": 0}, "what": "one periodic stack of amorphous Zn₀.₈Al₀.₂O₁.₁ and GaSb(001), with two interfaces", "formula": "Al20Ga48Zn80O122Sb40", "method": "A stack is periodic, with two abrupt interfaces on GaSb(001), and has no native oxide, interlayer, hydrogen or fixed charge. Both of the channel's faces end in Ga. The insulator has just enough extra anions to take the electrons of the faces' cut bonds. The insulator was melted and quenched between the faces by the learned potential PET-MAD, with every mass set to 25 u, under restraints that keep the channel whole, its back bonds free of anions, the anions apart and the film unpolarised. Then r²SCAN relaxed it for up to about eight steps at one k-point, with the channel's inner planes held, and lined up the two sides by the potentials at their atoms. The insulator's edges are medians over 6 cells of the glass alone, which PET-MAD quenched and r²SCAN relaxed. They are from PBE0 with 1/ε∞ of exact exchange, in one snapshot of PET-MAD's zero-point and 300 K vibrations. The channel's edges are HSE06's at r²SCAN's lattice, with the valence edge raised as spin–orbit coupling raises r²SCAN's. The code is our DFT code, but for the channel's lattice and spin–orbit shift and the glass's ε∞, which are VASP's.", "check_against_measurements": {"summary": "This method failed its check, against internal photoemission from one group on 12 channels and photoemission from seven groups on silicon. Between channels, a change in the insulator's conduction edge over the channel's valence edge was 0.68 eV off (root mean square), where 0.5 was allowed and predicting no change gives 0.70. A change of insulator was 0.69 eV off for electrons, against 0.64, and 0.87 for holes, against 0.92. Without silica, both were about twice as far off as predicting no change. Against internal photoemission, the conduction edges of insulators other than silica lay 0.5 eV too low on silicon, on average, and 0.5 eV too high on germanium. Barriers for holes were 0.7 eV too high on average, and Al₂O₃'s and HfO₂'s on silicon 0.9 to 2.3 eV too high. Nine of the alloy channels weren't compared, SiGe among them. The channel's gap, which the barrier for electrons subtracts, is unchecked, as are the density, the permittivity and the bonds.", "properties": {}}, "caveats": ["The potential feels no long-range field, and it sets where the ions near the interface end up, and so the interface's dipole. Melting eight pairs again in r²SCAN moved their mean barriers by up to 0.7 eV, and the standard errors leave that out.", "A stack has a gap if r²SCAN gives it over 0.3 eV at its one k-point. The others are averaged in, and the mean is unsound if they are the majority.", "By our own rule, a cell is partly crystallised if its cations' strongest Bragg peak is over half a perfect crystal's. Glassy ones have 0.15 to 0.4 of it, and some lie between.", "The hybrid's gaps of these glasses can miss those of real films by about 2 eV either way. Silica's is 9.9 eV against a measured 8.9 (Afanas'ev and Stesmans, 2000)."], "this_stack": {"electron_barrier_ev": -0.253, "hole_barrier_ev": 3.659, "r2scan_gap_at_one_k_point_ev": 0.043}, "mean_of_all_stacks": {"electron_barrier_ev": 0.014, "hole_barrier_ev": 3.392, "percent_with_a_gap": 80.0}, "partly_crystallised": false, "strongest_bragg_peak_of_the_cations": 0.128, "mean_atom_of_the_channel_faces": {"bonds_to_insulator_anions": 2.125, "bonds_to_insulator_cations": 0.375, "bonds_along_the_face": 0.0, "share_with_under_four_bonds": 0.0}, "largest_force_left_ev_angstrom": 0.659, "quench_ps": 15.0, "structure_from_learned_potential": {"lattice_angstrom": [[12.272, 0.0, 0.0], [0.0, 12.272, 0.0], [0.0, 0.0, 37.822]], "sites_fractional": [["Ga", 0.9841, 0.9661, 0.3959], ["Ga", 0.3014, 0.2823, 0.3979], ["Ga", 0.0193, 0.5675, 0.4203], ["Ga", 0.2839, 0.6864, 0.4249], ["Ga", 0.527, 0.0347, 0.4062], ["Ga", 0.7359, 0.2351, 0.4041], ["Ga", 0.5015, 0.483, 0.3972], ["Ga", 0.784, 0.769, 0.4068], ["Sb", 0.1236, 0.3856, 0.3724], ["Sb", 0.3832, 0.1208, 0.3613], ["Sb", 0.1384, 0.8529, 0.3655], ["Sb", 0.3784, 0.6266, 0.365], ["Sb", 0.6376, 0.3707, 0.3601], ["Sb", 0.8799, 0.1279, 0.3652], ["Sb", 0.6297, 0.877, 0.3694], ["Sb", 0.8883, 0.6286, 0.365], ["Ga", 0.0094, 0.2587, 0.3271], ["Ga", 0.2428, 0.9927, 0.3252], ["Ga", 0.0057, 0.7555, 0.3232], ["Ga", 0.2443, 0.497, 0.3267], ["Ga", 0.5028, 0.2507, 0.3223], ["Ga", 0.7506, 0.0013, 0.3258], ["Ga", 0.5037, 0.7576, 0.3261], ["Ga", 0.7598, 0.5063, 0.3242], ["Sb", 0.125, 0.125, 0.2839], ["Sb", 0.375, 0.375, 0.2839], ["Sb", 0.125, 0.625, 0.2839], ["Sb", 0.375, 0.875, 0.2839], ["Sb", 0.625, 0.125, 0.2839], ["Sb", 0.875, 0.375, 0.2839], ["Sb", 0.625, 0.625, 0.2839], ["Sb", 0.875, 0.875, 0.2839], ["Ga", 0.0, 0.0, 0.2434], ["Ga", 0.25, 0.25, 0.2434], ["Ga", 0.0, 0.5, 0.2434], ["Ga", 0.25, 0.75, 0.2434], ["Ga", 0.5, 0.0, 0.2434], ["Ga", 0.75, 0.25, 0.2434], ["Ga", 0.5, 0.5, 0.2434], ["Ga", 0.75, 0.75, 0.2434], ["Sb", 0.125, 0.375, 0.2028], ["Sb", 0.375, 0.125, 0.2028], ["Sb", 0.125, 0.875, 0.2028], ["Sb", 0.375, 0.625, 0.2028], ["Sb", 0.625, 0.375, 0.2028], ["Sb", 0.875, 0.125, 0.2028], ["Sb", 0.625, 0.875, 0.2028], ["Sb", 0.875, 0.625, 0.2028], ["Ga", 0.0, 0.25, 0.1622], ["Ga", 0.25, 0.0, 0.1622], ["Ga", 0.0, 0.75, 0.1622], ["Ga", 0.25, 0.5, 0.1622], ["Ga", 0.5, 0.25, 0.1622], ["Ga", 0.75, 0.0, 0.1622], ["Ga", 0.5, 0.75, 0.1622], ["Ga", 0.75, 0.5, 0.1622], ["Sb", 0.125, 0.125, 0.1217], ["Sb", 0.375, 0.375, 0.1217], ["Sb", 0.125, 0.625, 0.1217], ["Sb", 0.375, 0.875, 0.1217], ["Sb", 0.625, 0.125, 0.1217], ["Sb", 0.875, 0.375, 0.1217], ["Sb", 0.625, 0.625, 0.1217], ["Sb", 0.875, 0.875, 0.1217], ["Ga", 0.9954, 0.0024, 0.0806], ["Ga", 0.2555, 0.2447, 0.0794], ["Ga", 0.9981, 0.5041, 0.0826], ["Ga", 0.2541, 0.7476, 0.0812], ["Ga", 0.4998, 0.0022, 0.0782], ["Ga", 0.7418, 0.2558, 0.0804], ["Ga", 0.5082, 0.4896, 0.0791], ["Ga", 0.7529, 0.7493, 0.0797], ["Sb", 0.1222, 0.3753, 0.0451], ["Sb", 0.3805, 0.128, 0.0331], ["Sb", 0.1289, 0.8802, 0.0436], ["Sb", 0.3871, 0.6235, 0.0424], ["Sb", 0.6315, 0.3716, 0.0321], ["Sb", 0.8666, 0.1317, 0.0415], ["Sb", 0.6389, 0.8848, 0.0381], ["Sb", 0.8854, 0.6301, 0.0401], ["Ga", 0.9821, 0.2714, 0.0046], ["Ga", 0.2752, 0.9643, 0.0003], ["Ga", 0.0325, 0.7433, 0.0007], ["Ga", 0.2311, 0.5193, 0.0091], ["Ga", 0.525, 0.2236, 0.9856], ["Ga", 0.7338, 0.0381, 0.9945], ["Ga", 0.4948, 0.7732, 0.0032], ["Ga", 0.7954, 0.4843, 0.9974], ["Zn", 0.031, 0.2263, 0.7642], ["O", 0.941, 0.9423, 0.5602], ["O", 0.5014, 0.5559, 0.5674], ["O", 0.7509, 0.5205, 0.4929], ["O", 0.1344, 0.5554, 0.5104], ["O", 0.4504, 0.4245, 0.6367], ["Al", 0.4177, 0.8685, 0.4668], ["O", 0.4251, 0.2303, 0.8701], ["Zn", 0.5994, 0.465, 0.7924], ["O", 0.464, 0.4084, 0.8154], ["Zn", 0.4266, 0.4254, 0.5781], ["O", 0.5534, 0.3245, 0.4879], ["Zn", 0.9504, 0.4098, 0.9341], ["O", 0.623, 0.3699, 0.6795], ["O", 0.3162, 0.3204, 0.5794], ["Zn", 0.5859, 0.0954, 0.847], ["O", 0.2781, 0.4047, 0.4839], ["O", 0.1522, 0.8046, 0.6371], ["Zn", 0.2416, 0.0635, 0.7342], ["O", 0.6689, 0.1621, 0.7186], ["Zn", 0.152, 0.4223, 0.6373], ["O", 0.5762, 0.3919, 0.8816], ["O", 0.9347, 0.6282, 0.6376], ["O", 0.8423, 0.4701, 0.8971], ["Zn", 0.5824, 0.8306, 0.6723], ["Zn", 0.194, 0.9079, 0.4709], ["O", 0.6157, 0.1078, 0.9721], ["O", 0.7493, 0.7112, 0.4515], ["O", 0.3582, 0.8385, 0.0039], ["O", 0.9945, 0.8373, 0.9638], ["Zn", 0.415, 0.3477, 0.4651], ["O", 0.2851, 0.7885, 0.7055], ["O", 0.1955, 0.0651, 0.4863], ["Al", 0.1302, 0.4986, 0.7001], ["O", 0.6626, 0.5693, 0.6255], ["Zn", 0.331, 0.7869, 0.9538], ["Zn", 0.6633, 0.4251, 0.465], ["Zn", 0.8001, 0.1021, 0.7418], ["O", 0.8675, 0.8894, 0.4195], ["O", 0.725, 0.813, 0.6548], ["O", 0.7636, 0.2998, 0.4483], ["Zn", 0.055, 0.7099, 0.6172], ["Al", 0.3374, 0.9296, 0.5481], ["Zn", 0.8285, 0.3272, 0.7914], ["Zn", 0.5692, 0.2891, 0.6331], ["Zn", 0.9863, 0.7174, 0.7476], ["O", 0.3435, 0.4503, 0.8839], ["O", 0.1942, 0.2572, 0.6366], ["Zn", 0.8091, 0.1334, 0.8247], ["Zn", 0.0523, 0.6746, 0.4936], ["Zn", 0.5873, 0.771, 0.9168], ["O", 0.5304, 0.9528, 0.6421], ["O", 0.3626, 0.6791, 0.7755], ["Zn", 0.9704, 0.8474, 0.4566], ["Zn", 0.9125, 0.4835, 0.7423], ["O", 0.693, 0.1778, 0.6305], ["Zn", 0.4205, 0.7218, 0.8238], ["O", 0.9241, 0.495, 0.4512], ["O", 0.7674, 0.5705, 0.9604], ["Zn", 0.6341, 0.193, 0.4696], ["O", 0.4015, 0.0588, 0.7108], ["Zn", 0.8198, 0.4428, 0.5297], ["O", 0.8951, 0.6803, 0.5096], ["O", 0.2867, 0.9827, 0.6402], ["Zn", 0.1777, 0.3034, 0.4665], ["Zn", 0.6522, 0.8764, 0.8348], ["O", 0.568, 0.5231, 0.4391], ["Zn", 0.2727, 0.3097, 0.7351], ["O", 0.4538, 0.9996, 0.449], ["Zn", 0.9906, 0.5703, 0.8786], ["Zn", 0.0426, 0.1065, 0.4679], ["Zn", 0.2811, 0.5479, 0.7693], ["O", 0.6235, 0.1579, 0.8921], ["Zn", 0.7218, 0.6105, 0.7358], ["Zn", 0.8232, 0.625, 0.8126], ["Al", 0.1867, 0.9602, 0.9126], ["Al", 0.2357, 0.5378, 0.4778], ["Zn", 0.7316, 0.4732, 0.6625], ["Zn", 0.6522, 0.0231, 0.621], ["O", 0.0751, 0.048, 0.9207], ["O", 0.984, 0.2658, 0.9148], ["O", 0.8883, 0.1654, 0.7775], ["O", 0.4428, 0.187, 0.6331], ["O", 0.4927, 0.8737, 0.8239], ["Zn", 0.3945, 0.8689, 0.6241], ["Zn", 0.4197, 0.0604, 0.6596], ["O", 0.4242, 0.7114, 0.6339], ["Zn", 0.186, 0.1119, 0.6515], ["O", 0.9149, 0.1941, 0.6736], ["O", 0.7113, 0.7351, 0.8286], ["O", 0.6914, 0.3527, 0.7724], ["Al", 0.9212, 0.6429, 0.6839], ["O", 0.1748, 0.1999, 0.7505], ["O", 0.6711, 0.1474, 0.5154], ["O", 0.7098, 0.5171, 0.8315], ["Zn", 0.1647, 0.2896, 0.5824], ["Zn", 0.793, 0.2733, 0.6013], ["O", 0.86, 0.6234, 0.7626], ["O", 0.8285, 0.2811, 0.8419], ["O", 0.2543, 0.933, 0.9526], ["Zn", 0.3416, 0.3101, 0.6343], ["Al", 0.7929, 0.5967, 0.9169], ["Al", 0.9053, 0.6716, 0.5549], ["O", 0.0551, 0.9787, 0.4396], ["Al", 0.0491, 0.4538, 0.8113], ["O", 0.9, 0.6819, 0.9014], ["Al", 0.1699, 0.5714, 0.945], ["Zn", 0.4502, 0.2581, 0.8193], ["Zn", 0.2081, 0.0927, 0.5363], ["O", 0.8021, 0.7479, 0.5767], ["O", 0.8972, 0.1776, 0.5771], ["O", 0.5338, 0.787, 0.4729], ["O", 0.4903, 0.7569, 0.9546], ["O", 0.4088, 0.8375, 0.5741], ["O", 0.1787, 0.5119, 0.805], ["O", 0.2227, 0.4579, 0.7326], ["O", 0.1378, 0.0275, 0.6939], ["O", 0.9681, 0.6899, 0.4466], ["Zn", 0.4826, 0.6649, 0.7363], ["Zn", 0.5094, 0.1717, 0.7216], ["O", 0.3609, 0.0717, 0.5525], ["Zn", 0.9607, 0.3036, 0.8685], ["O", 0.1662, 0.5889, 0.4376], ["Zn", 0.7908, 0.0542, 0.5113], ["O", 0.4446, 0.5765, 0.6942], ["Zn", 0.0011, 0.7807, 0.9173], ["O", 0.1044, 0.1991, 0.5478], ["Al", 0.966, 0.2136, 0.5366], ["Zn", 0.3298, 0.0855, 0.4617], ["O", 0.9017, 0.3823, 0.9822], ["O", 0.4868, 0.1155, 0.8071], ["Zn", 0.7322, 0.4, 0.8673], ["O", 0.7975, 0.0028, 0.9512], ["O", 0.8416, 0.0136, 0.7008], ["O", 0.3411, 0.8945, 0.5042], ["Zn", 0.1102, 0.6644, 0.8159], ["O", 0.9042, 0.5327, 0.5639], ["O", 0.5266, 0.8071, 0.7172], ["O", 0.3485, 0.622, 0.4672], ["Zn", 0.2496, 0.7878, 0.7575], ["O", 0.2462, 0.6807, 0.9279], ["Zn", 0.1915, 0.8827, 0.6788], ["Zn", 0.4185, 0.187, 0.5785], ["O", 0.0687, 0.5104, 0.9199], ["Zn", 0.9396, 0.4841, 0.6107], ["O", 0.1266, 0.6249, 0.9872], ["Al", 0.5308, 0.2656, 0.9], ["O", 0.0177, 0.5782, 0.7134], ["Zn", 0.3161, 0.6604, 0.6723], ["O", 0.0805, 0.3776, 0.8486], ["O", 0.0568, 0.3911, 0.6794], ["O", 0.4195, 0.2998, 0.7208], ["Zn", 0.0498, 0.4675, 0.5418], ["O", 0.0792, 0.8293, 0.4945], ["O", 0.8493, 0.3735, 0.7132], ["Zn", 0.4187, 0.9807, 0.7958], ["Zn", 0.4059, 0.8999, 0.7213], ["Zn", 0.3207, 0.3638, 0.93], ["O", 0.0335, 0.7209, 0.5678], ["O", 0.7289, 0.3734, 0.5652], ["Zn", 0.51, 0.578, 0.6448], ["Zn", 0.1495, 0.936, 0.6094], ["Zn", 0.7624, 0.1459, 0.6747], ["Zn", 0.471, 0.4213, 0.6934], ["Zn", 0.9543, 0.9902, 0.9502], ["O", 0.5786, 0.9138, 0.8941], ["O", 0.1083, 0.7494, 0.7753], ["Zn", 0.7624, 0.695, 0.6243], ["Zn", 0.3094, 0.1547, 0.891], ["Zn", 0.4468, 0.6918, 0.5799], ["O", 0.404, 0.3823, 0.414], ["O", 0.5956, 0.5845, 0.7596], ["Al", 0.4659, 0.4652, 0.8594], ["O", 0.6263, 0.1392, 0.4224], ["O", 0.4702, 0.281, 0.9427], ["O", 0.9689, 0.5681, 0.8258], ["Zn", 0.6401, 0.4911, 0.5812], ["O", 0.056, 0.1762, 0.9775], ["O", 0.6718, 0.6524, 0.8975], ["O", 0.7476, 0.903, 0.5203], ["Zn", 0.6854, 0.8096, 0.4854], ["O", 0.9386, 0.7744, 0.7017], ["O", 0.7809, 0.9829, 0.5967], ["Zn", 0.6557, 0.035, 0.9232], ["O", 0.3056, 0.2266, 0.445], ["Al", 0.6443, 0.6314, 0.8521], ["O", 0.3065, 0.9416, 0.7631], ["Zn", 0.5057, 0.6386, 0.4631], ["O", 0.1943, 0.9393, 0.5608], ["Al", 0.9265, 0.3336, 0.6762], ["O", 0.129, 0.8402, 0.8943], ["O", 0.2956, 0.0043, 0.8847], ["O", 0.9276, 0.1185, 0.5041], ["O", 0.9484, 0.3494, 0.5209], ["O", 0.8518, 0.3841, 0.638], ["Al", 0.9187, 0.0433, 0.5932], ["O", 0.0227, 0.029, 0.6258], ["O", 0.7887, 0.593, 0.6911], ["O", 0.5041, 0.603, 0.8483], ["O", 0.0806, 0.4254, 0.5921], ["O", 0.2212, 0.2386, 0.9212], ["O", 0.1499, 0.6323, 0.8632], ["Zn", 0.9163, 0.3421, 0.4635], ["Zn", 0.6959, 0.3275, 0.7231], ["O", 0.2006, 0.5516, 0.6632], ["Al", 0.8072, 0.8844, 0.5624], ["O", 0.7133, 0.0202, 0.8285], ["Zn", 0.8255, 0.8676, 0.6872], ["Zn", 0.2073, 0.4729, 0.8615], ["Al", 0.846, 0.6122, 0.4704], ["O", 0.2594, 0.4717, 0.9628], ["O", 0.043, 0.2567, 0.4537], ["O", 0.3032, 0.8284, 0.4399], ["O", 0.3403, 0.7764, 0.8649], ["O", 0.9802, 0.3792, 0.7781], ["Zn", 0.4236, 0.9098, 0.8737], ["O", 0.5337, 0.2978, 0.5785], ["Zn", 0.0667, 0.8592, 0.544], ["Al", 0.2229, 0.7332, 0.8853], ["Zn", 0.9863, 0.0555, 0.6779], ["Zn", 0.6195, 0.2776, 0.5371], ["Al", 0.0903, 0.1895, 0.9331]]}, "structure_after_r2scan": {"lattice_angstrom": [[12.272, 0.0, 0.0], [0.0, 12.272, 0.0], [0.0, 0.0, 37.822]], "sites_fractional": [["Ga", 0.9767, 0.9669, 0.3963], ["Ga", 0.2938, 0.2804, 0.3978], ["Ga", 0.005, 0.5686, 0.4215], ["Ga", 0.2703, 0.6827, 0.4263], ["Ga", 0.5164, 0.0342, 0.4072], ["Ga", 0.7249, 0.2322, 0.4055], ["Ga", 0.4921, 0.4816, 0.397], ["Ga", 0.7725, 0.7704, 0.4061], ["Sb", 0.1189, 0.3845, 0.3725], ["Sb", 0.3784, 0.1215, 0.3611], ["Sb", 0.1332, 0.8548, 0.3663], ["Sb", 0.3703, 0.6272, 0.3662], ["Sb", 0.6326, 0.3705, 0.3608], ["Sb", 0.8747, 0.1303, 0.3663], ["Sb", 0.6217, 0.8793, 0.3695], ["Sb", 0.8823, 0.6301, 0.3655], ["Ga", 0.0076, 0.2575, 0.327], ["Ga", 0.2409, 0.9911, 0.325], ["Ga", 0.0036, 0.7536, 0.3235], ["Ga", 0.2418, 0.4952, 0.3269], ["Ga", 0.5013, 0.2495, 0.3225], ["Ga", 0.7489, 0.001, 0.3263], ["Ga", 0.4999, 0.7551, 0.3265], ["Ga", 0.7575, 0.5041, 0.3244], ["Sb", 0.125, 0.125, 0.2839], ["Sb", 0.375, 0.375, 0.2839], ["Sb", 0.125, 0.625, 0.2839], ["Sb", 0.375, 0.875, 0.2839], ["Sb", 0.625, 0.125, 0.2839], ["Sb", 0.875, 0.375, 0.2839], ["Sb", 0.625, 0.625, 0.2839], ["Sb", 0.875, 0.875, 0.2839], ["Ga", 0.0, 0.0, 0.2434], ["Ga", 0.25, 0.25, 0.2434], ["Ga", 0.0, 0.5, 0.2434], ["Ga", 0.25, 0.75, 0.2434], ["Ga", 0.5, 0.0, 0.2434], ["Ga", 0.75, 0.25, 0.2434], ["Ga", 0.5, 0.5, 0.2434], ["Ga", 0.75, 0.75, 0.2434], ["Sb", 0.125, 0.375, 0.2028], ["Sb", 0.375, 0.125, 0.2028], ["Sb", 0.125, 0.875, 0.2028], ["Sb", 0.375, 0.625, 0.2028], ["Sb", 0.625, 0.375, 0.2028], ["Sb", 0.875, 0.125, 0.2028], ["Sb", 0.625, 0.875, 0.2028], ["Sb", 0.875, 0.625, 0.2028], ["Ga", 0.0, 0.25, 0.1622], ["Ga", 0.25, 0.0, 0.1622], ["Ga", 0.0, 0.75, 0.1622], ["Ga", 0.25, 0.5, 0.1622], ["Ga", 0.5, 0.25, 0.1622], ["Ga", 0.75, 0.0, 0.1622], ["Ga", 0.5, 0.75, 0.1622], ["Ga", 0.75, 0.5, 0.1622], ["Sb", 0.125, 0.125, 0.1217], ["Sb", 0.375, 0.375, 0.1217], ["Sb", 0.125, 0.625, 0.1217], ["Sb", 0.375, 0.875, 0.1217], ["Sb", 0.625, 0.125, 0.1217], ["Sb", 0.875, 0.375, 0.1217], ["Sb", 0.625, 0.625, 0.1217], ["Sb", 0.875, 0.875, 0.1217], ["Ga", 0.9966, 0.0019, 0.0817], ["Ga", 0.2537, 0.2456, 0.0794], ["Ga", 0.998, 0.5027, 0.0823], ["Ga", 0.2549, 0.7477, 0.0816], ["Ga", 0.4981, 0.002, 0.0782], ["Ga", 0.7389, 0.2579, 0.0809], ["Ga", 0.5059, 0.4915, 0.0791], ["Ga", 0.7524, 0.7483, 0.0799], ["Sb", 0.1157, 0.3689, 0.0431], ["Sb", 0.3735, 0.1239, 0.0325], ["Sb", 0.1274, 0.8786, 0.0439], ["Sb", 0.382, 0.622, 0.0411], ["Sb", 0.6264, 0.3711, 0.032], ["Sb", 0.8639, 0.1286, 0.0436], ["Sb", 0.631, 0.8779, 0.0379], ["Sb", 0.8819, 0.6268, 0.0395], ["Ga", 0.971, 0.2633, 0.0033], ["Ga", 0.2668, 0.9622, 0.9984], ["Ga", 0.0265, 0.7444, 0.0019], ["Ga", 0.2228, 0.5184, 0.0095], ["Ga", 0.5168, 0.2222, 0.9877], ["Ga", 0.7282, 0.0327, 0.9993], ["Ga", 0.4851, 0.7711, 0.0009], ["Ga", 0.7886, 0.48, 0.9979], ["Zn", 0.9963, 0.2299, 0.7637], ["O", 0.9145, 0.9444, 0.5617], ["O", 0.4661, 0.5605, 0.5711], ["O", 0.7337, 0.5243, 0.4932], ["O", 0.1169, 0.5541, 0.5117], ["O", 0.4116, 0.4296, 0.639], ["Al", 0.4017, 0.868, 0.4681], ["O", 0.4407, 0.1909, 0.8672], ["Zn", 0.5718, 0.469, 0.7931], ["O", 0.4432, 0.4024, 0.8169], ["Zn", 0.3873, 0.4322, 0.581], ["O", 0.5365, 0.3278, 0.4887], ["Zn", 0.9366, 0.4081, 0.9329], ["O", 0.5902, 0.3748, 0.6799], ["O", 0.2832, 0.3217, 0.5815], ["Zn", 0.5639, 0.0837, 0.8585], ["O", 0.2598, 0.4008, 0.4845], ["O", 0.1253, 0.8109, 0.6367], ["Zn", 0.2081, 0.0647, 0.7359], ["O", 0.6353, 0.1631, 0.72], ["Zn", 0.1227, 0.428, 0.6371], ["O", 0.5544, 0.3899, 0.8818], ["O", 0.9052, 0.63, 0.6382], ["O", 0.8277, 0.4718, 0.8968], ["Zn", 0.5338, 0.8175, 0.6681], ["Zn", 0.1771, 0.91, 0.4718], ["O", 0.617, 0.1133, 0.976], ["O", 0.738, 0.715, 0.4512], ["O", 0.3486, 0.8362, 0.001], ["O", 0.9889, 0.8472, 0.9667], ["Zn", 0.399, 0.3497, 0.4654], ["O", 0.2503, 0.7899, 0.7061], ["O", 0.1801, 0.0698, 0.4867], ["Al", 0.0982, 0.5045, 0.6989], ["O", 0.6306, 0.567, 0.6259], ["Zn", 0.3192, 0.7855, 0.9517], ["Zn", 0.6491, 0.4268, 0.4648], ["Zn", 0.7658, 0.1014, 0.7417], ["O", 0.8601, 0.8883, 0.418], ["O", 0.6833, 0.8082, 0.654], ["O", 0.7477, 0.3003, 0.4495], ["Zn", 0.0301, 0.7093, 0.6193], ["Al", 0.3145, 0.9349, 0.549], ["Zn", 0.7967, 0.3305, 0.7905], ["Zn", 0.5396, 0.2909, 0.6358], ["Zn", 0.9555, 0.7247, 0.7475], ["O", 0.3215, 0.4328, 0.8844], ["O", 0.1615, 0.259, 0.6391], ["Zn", 0.7707, 0.1392, 0.8229], ["Zn", 0.037, 0.6768, 0.4962], ["Zn", 0.5718, 0.7803, 0.9133], ["O", 0.4972, 0.9595, 0.6428], ["O", 0.3311, 0.6797, 0.774], ["Zn", 0.9568, 0.8464, 0.4568], ["Zn", 0.8844, 0.4876, 0.7422], ["O", 0.6623, 0.179, 0.6307], ["Zn", 0.3948, 0.7173, 0.821], ["O", 0.9077, 0.4961, 0.4517], ["O", 0.7544, 0.5642, 0.9609], ["Zn", 0.6191, 0.1968, 0.471], ["O", 0.364, 0.0613, 0.7117], ["Zn", 0.7958, 0.4445, 0.5307], ["O", 0.8777, 0.6826, 0.5107], ["O", 0.2534, 0.9918, 0.6419], ["Zn", 0.1633, 0.2961, 0.4662], ["Zn", 0.6196, 0.8767, 0.8336], ["O", 0.5564, 0.5254, 0.4389], ["Zn", 0.2416, 0.3086, 0.7352], ["O", 0.4387, 0.997, 0.4489], ["Zn", 0.9719, 0.5777, 0.8788], ["Zn", 0.0227, 0.1052, 0.469], ["Zn", 0.2498, 0.5516, 0.7644], ["O", 0.6335, 0.1695, 0.8969], ["Zn", 0.6921, 0.6143, 0.7364], ["Zn", 0.7968, 0.6285, 0.8128], ["Al", 0.1723, 0.9571, 0.9102], ["Al", 0.218, 0.5342, 0.4789], ["Zn", 0.7024, 0.4746, 0.6634], ["Zn", 0.6219, 0.0221, 0.6217], ["O", 0.0637, 0.0473, 0.9162], ["O", 0.9772, 0.2689, 0.9116], ["O", 0.8545, 0.1662, 0.7771], ["O", 0.4136, 0.1922, 0.6337], ["O", 0.4618, 0.8735, 0.8179], ["Zn", 0.3595, 0.8818, 0.6249], ["Zn", 0.3917, 0.0694, 0.6622], ["O", 0.4078, 0.7251, 0.6385], ["Zn", 0.1498, 0.1157, 0.6556], ["O", 0.8811, 0.1957, 0.6764], ["O", 0.6821, 0.7359, 0.828], ["O", 0.6569, 0.351, 0.7731], ["Al", 0.889, 0.6471, 0.6842], ["O", 0.1399, 0.2021, 0.7503], ["O", 0.6481, 0.1505, 0.5177], ["O", 0.6857, 0.5178, 0.8317], ["Zn", 0.1319, 0.2847, 0.5854], ["Zn", 0.7626, 0.2732, 0.6015], ["O", 0.8304, 0.6267, 0.7628], ["O", 0.8021, 0.2833, 0.8415], ["O", 0.2419, 0.9324, 0.9503], ["Zn", 0.3088, 0.3107, 0.6367], ["Al", 0.7762, 0.5972, 0.9178], ["Al", 0.8823, 0.6738, 0.556], ["O", 0.0428, 0.9778, 0.4409], ["Al", 0.0204, 0.4596, 0.8104], ["O", 0.8874, 0.6829, 0.9055], ["Al", 0.161, 0.5692, 0.945], ["Zn", 0.4415, 0.2523, 0.8139], ["Zn", 0.1866, 0.0977, 0.5365], ["O", 0.7761, 0.7487, 0.5771], ["O", 0.8679, 0.179, 0.5772], ["O", 0.5167, 0.7847, 0.4741], ["O", 0.4801, 0.7601, 0.9519], ["O", 0.3808, 0.8417, 0.5763], ["O", 0.134, 0.5257, 0.795], ["O", 0.1989, 0.4583, 0.7277], ["O", 0.1003, 0.0269, 0.696], ["O", 0.9567, 0.6895, 0.4488], ["Zn", 0.4546, 0.6714, 0.7368], ["Zn", 0.4717, 0.1669, 0.7343], ["O", 0.3381, 0.0768, 0.5543], ["Zn", 0.9378, 0.3046, 0.866], ["O", 0.1521, 0.5851, 0.4381], ["Zn", 0.7671, 0.0562, 0.513], ["O", 0.4139, 0.5787, 0.6955], ["Zn", 0.9829, 0.7895, 0.9209], ["O", 0.0765, 0.195, 0.55], ["Al", 0.9403, 0.2138, 0.5371], ["Zn", 0.3162, 0.0842, 0.462], ["O", 0.8936, 0.377, 0.9808], ["O", 0.4445, 0.1319, 0.7852], ["Zn", 0.7128, 0.4029, 0.8674], ["O", 0.7982, 0.0066, 0.9555], ["O", 0.8036, 0.0117, 0.7004], ["O", 0.3262, 0.9014, 0.5051], ["Zn", 0.084, 0.6671, 0.8149], ["O", 0.8808, 0.5348, 0.5645], ["O", 0.4944, 0.8116, 0.7167], ["O", 0.3329, 0.6167, 0.4686], ["Zn", 0.2148, 0.7927, 0.7586], ["O", 0.2349, 0.6766, 0.926], ["Zn", 0.1581, 0.8858, 0.6794], ["Zn", 0.3916, 0.1945, 0.58], ["O", 0.0664, 0.5031, 0.9171], ["Zn", 0.9091, 0.4842, 0.6113], ["O", 0.1173, 0.6231, 0.9866], ["Al", 0.5243, 0.2623, 0.9009], ["O", 0.9878, 0.5846, 0.7137], ["Zn", 0.2871, 0.6635, 0.6743], ["O", 0.0591, 0.3808, 0.8465], ["O", 0.0224, 0.3984, 0.6786], ["O", 0.3903, 0.3017, 0.7234], ["Zn", 0.0261, 0.4681, 0.5421], ["O", 0.0627, 0.8317, 0.4963], ["O", 0.8159, 0.3785, 0.7137], ["Zn", 0.3966, 0.9867, 0.7917], ["Zn", 0.3726, 0.9028, 0.7211], ["Zn", 0.3121, 0.3569, 0.9332], ["O", 0.0092, 0.7241, 0.5697], ["O", 0.7025, 0.3762, 0.5656], ["Zn", 0.4811, 0.5772, 0.6469], ["Zn", 0.1212, 0.9444, 0.6097], ["Zn", 0.7266, 0.1473, 0.6759], ["Zn", 0.4364, 0.4219, 0.6956], ["Zn", 0.9607, 0.0082, 0.958], ["O", 0.5548, 0.9122, 0.8846], ["O", 0.0719, 0.7635, 0.7767], ["Zn", 0.7299, 0.6938, 0.6236], ["Zn", 0.3052, 0.1497, 0.8913], ["Zn", 0.421, 0.6984, 0.5838], ["O", 0.3951, 0.3806, 0.4142], ["O", 0.5659, 0.5884, 0.7603], ["Al", 0.4418, 0.4615, 0.86], ["O", 0.6163, 0.137, 0.4242], ["O", 0.457, 0.2716, 0.9424], ["O", 0.9397, 0.5714, 0.8271], ["Zn", 0.6022, 0.4826, 0.5828], ["O", 0.0289, 0.16, 0.9728], ["O", 0.6569, 0.6538, 0.8972], ["O", 0.724, 0.9045, 0.5209], ["Zn", 0.669, 0.809, 0.4854], ["O", 0.9003, 0.7789, 0.702], ["O", 0.7522, 0.9839, 0.5977], ["Zn", 0.6822, 0.0679, 0.9292], ["O", 0.2926, 0.2249, 0.4447], ["Al", 0.6199, 0.6311, 0.8525], ["O", 0.2724, 0.9424, 0.7632], ["Zn", 0.4893, 0.6364, 0.4637], ["O", 0.1709, 0.9438, 0.5613], ["Al", 0.8939, 0.3355, 0.6771], ["O", 0.1113, 0.8356, 0.8941], ["O", 0.2784, 0.0025, 0.8813], ["O", 0.9046, 0.1187, 0.5044], ["O", 0.9252, 0.3501, 0.5219], ["O", 0.8208, 0.3842, 0.6384], ["Al", 0.8893, 0.0459, 0.5944], ["O", 0.9926, 0.034, 0.6272], ["O", 0.7574, 0.5957, 0.6915], ["O", 0.4796, 0.5998, 0.8488], ["O", 0.0511, 0.4244, 0.5926], ["O", 0.2133, 0.2327, 0.9205], ["O", 0.1294, 0.6264, 0.8616], ["Zn", 0.9001, 0.3435, 0.4645], ["Zn", 0.6613, 0.326, 0.7235], ["O", 0.1656, 0.5624, 0.6618], ["Al", 0.7807, 0.8859, 0.5634], ["O", 0.6702, 0.029, 0.8267], ["Zn", 0.7806, 0.8659, 0.6868], ["Zn", 0.1701, 0.4599, 0.8736], ["Al", 0.8313, 0.6145, 0.4711], ["O", 0.2499, 0.4693, 0.9628], ["O", 0.025, 0.2554, 0.4549], ["O", 0.2863, 0.8245, 0.4422], ["O", 0.3157, 0.7713, 0.8617], ["O", 0.9458, 0.3821, 0.7787], ["Zn", 0.3978, 0.9045, 0.8683], ["O", 0.5053, 0.3118, 0.5801], ["Zn", 0.0418, 0.863, 0.5453], ["Al", 0.2019, 0.7275, 0.8839], ["Zn", 0.9492, 0.0541, 0.6795], ["Zn", 0.5912, 0.2814, 0.5382], ["Al", 0.0781, 0.1852, 0.9294]]}, "definitions": "The barrier for holes is the channel's valence edge less the insulator's, and that for electrons is the insulator's conduction edge less the channel's. By our own rule, the glass's valence edge passes over one filled level for every 20 anions, which in oxides usually puts it 0.2 to 0.7 eV under the highest, and with nitrogen can put it further. Its conduction edge passes over up to as many empty levels that are spread over fewer than ten atoms.", "run_times": ["r²SCAN and HSE06 on the channel's crystal in our DFT code (8 atoms): 64 s on 16 vCPUs (AMD EPYC).", "melt, quench and vibrations of the glass with PET-MAD, 6 runs (147 atoms): 2,968 to 3,508 s each on 4 vCPUs (AMD EPYC, Intel Xeon).", "r²SCAN relaxation of the glass in our DFT code, 6 runs (147 atoms): 330 to 1,006 s each on 16 vCPUs (Intel Xeon).", "levels of the glass in our DFT code, once with HSE06 and twice with dielectric-dependent PBE0, 6 runs (147 atoms): 983 to 1,627 s each on 16 vCPUs (Intel Xeon).", "melt and quench of the insulator on the channel with PET-MAD, 10 runs (310 atoms): 1,059 to 1,862 s each on 16 vCPUs (AMD EPYC, Intel Xeon).", "r²SCAN relaxation of the stack in our DFT code, 10 runs (310 atoms): 411 to 1,276 s each on 16 vCPUs (AMD EPYC, Intel Xeon)."]}